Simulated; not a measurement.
{"formula": "SrS3", "space_group": "Aea2", "property": "refractive index and optical absorption", "method": {"name": "r²SCAN+rVV10 by independent particles, moved to HSE06's gap, without excitons, local fields, phonons or spin–orbit coupling", "program": "dft", "known_error": "In our tests on 54 crystals with direct gaps over 1.2 eV, it missed the refractive index measured below the gap by 3% on average, while Abbe numbers were about a quarter too high, and absorption near the edge was often only half the measured."}, "notes": ["Local fields, which are strong in a molecule or a molecular ion, would lower the index most along its bonds, and can halve the birefringence.", "The onsets share the error of HSE06's gap. In our tests on 150 semiconductors to which it gave 1 to 4 eV, HSE06 missed the measured gap by 0.3 eV on average, and was up to about 1 eV too narrow in ionic ones.", "Coordinates of k are in the reciprocal axes of the conventional cell.", "The remaining notes are on the crystal's structure and ground state.", "A real form can lie above another if it is made at high pressure or temperature. DFT can also misrank two forms, as r²SCAN puts rutile above anatase, and hcp Co above bcc.", "The gap in r²SCAN+rVV10 is typically 20 to 30% too narrow, by our tests."], "caution": "Some of these results are doubtful; see the notes after them.", "values": {"refractive_index_at_long_wavelengths": 2.25, "electronic_permittivity": 5.05, "refractive_index_at_589_nm": 2.4, "refractive_index_at_589_nm_by_polarisation": {"along a": 2.35, "along b": 2.47, "along c": 2.37}, "birefringence_at_long_wavelengths": 0.118, "birefringence_at_589_nm": 0.116, "abbe_number": null, "onset_of_direct_absorption_at_1_per_μm_eV": 2.45, "onset_above_band_gap_eV": 0.43, "onset_of_direct_absorption_at_10_per_μm_eV": 3.36, "direct_absorption_at_589_nm_per_μm": 0.42, "efficiency_of_an_ideal_solar_cell_0.5_μm_thick_by_direct_absorption_percent": 14.1}, "structure": {"cell": {"a": 6.825, "b": 8.121, "c": 7.088}, "sites": [["Sr", "4a", 0, 0, 0], ["S", "4a", 0, 0, 0.4635], ["S", "8b", 0.1394, 0.1673, 0.6405]], "relaxed_in": "r²SCAN+rVV10", "starting_structure": "a calculated one from the Materials Project"}, "ground_state": {"method": "r²SCAN+rVV10", "program": "dft", "energy_above_hull_meV_per_atom": 22, "magnetic_order": "none"}, "notes_on_the_results": {"notes": ["Every transition is moved up by 0.77 eV, which makes the least direct gap 2.02 eV, as in HSE06. That is also its band gap.", "The transition across r²SCAN+rVV10's least direct gap, at the zone-boundary point k = (0, 1, 0), is weak: its Kane energy 2|p|²/m is 0.19 eV, as a mean over polarisations (0.52 along a, 0.05 along b and 0.00 along c). That is summed over the 2 transitions within about 0.03 eV of the lowest. The first transition at that point whose mean Kane energy is 1 eV or more lies 2.47 eV higher.", "Direct absorption that is under 1 per μm, but can still matter in a thick piece, begins at the least direct gap of 2.02 eV.", "Some polarisation reaches 1 per μm at 2.08 eV, and at 2.55 eV all of them do, a spread of 0.46 eV. By axis, it is first reached at 2.08 eV along a, 2.55 eV along b and 2.54 eV along c.", "Up to 9 eV, the mean ε₂, smoothed, has peaks of 2.4 at 3.6 eV, 5.3 at 5.9 eV and 8.2 at 8.2 eV.", "Light of 589 nm lies above the direct gap, so the index there is the real part of a complex one, which we haven't tested and which can change fast with the wavelength. The mean index rises by 0.1134 from 656 to 486 nm, for an Abbe number of 12.3, which doesn't count, since the crystal absorbs at or near those wavelengths.", "Sunlight (AM1.5G) offers 14.1 mA/cm² above the band gap of 2.02 eV, of which a film 500 nm thick on a mirror, with no reflection at its front, absorbs 9.0. With only the radiative loss of a perfect absorber with that gap, a film's efficiency would be 14.1%.", "The remaining notes are on the crystal's structure and ground state.", "Another structure of this formula, one built by analogy with a form of BaS₃, in space group P-42_1m, lies 10 meV per atom below the crystal."]}, "run_times": {"this_property": ["HSE06 single point with band energies (8 atoms, 108 k-points, bands at 2 k-points): 21 s on 16 vCPUs (Intel Xeon).", "r²SCAN+rVV10 single point with independent-particle optics, 2 runs (8 atoms, 96 k-points): 14 s (1 k-point for the optics, 23 empty bands) and 2.1 min (47 empty bands) on 4 vCPUs (AMD EPYC).", "Together these used 15 vCPU-minutes."]}}